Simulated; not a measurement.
{"material": "amorphous Ta₅₉Ti₂₃Te₁₈ oxide", "family": "optical oxide films and glasses", "design": {"base": "Ta", "second": "Ti", "second_percent": 23, "third": "Te", "third_percent": 18, "fourth": null, "fourth_percent": 0}, "nominal_atomic_percent": {"O": 69.65, "Ta": 17.91, "Te": 5.46, "Ti": 6.98}, "method": "One cell of this glass, which learned potentials quenched from the melt and DFT then relaxed. One cell's values scatter about the glass's. Springs kept the hot anions from pairing. So fast a quench leaves more disorder than a real glass has, and the composition may really crystallise or unmix. VASP then calculated the cells in r²SCAN+rVV10 at one k-point, without spin. A cell counts as relaxed if no force is over 0.15 eV/Å. A learned potential proposes how the ions follow a strain or a field, and directions in which it slides are pinned. That can leave one cell's modulus a fifth too high. The moduli are Voigt's averages, an upper bound. Neighbours are counted within 1.32 times the cation's usual distance to its three nearest anions, and their means are over the cations. The mean bond length averages each kind of bond's median. The formation energy is from the elements' crystals and molecules, whose runs had their own cutoff and k-meshes, with no correction. The electrons' responses are plain r²SCAN's. The spectrum is of independent electrons on a finer mesh, with the empty bands raised by HSE06's shift. Tauc's line is fitted where α is 30,000 to 200,000 per cm, and no gap is given where it ends well below the cells' lowest transitions. The index is at 633 nm, from ε∞ in a finite field, with that spectrum's dispersion.", "check_against_measurements": {"summary": "Against measurements on dense films and bulk glasses of oxides and oxynitrides, this method's mean error, and its root-mean-square error in a change, were: density 1% low and 5% (45 cases); Young's modulus 18% low and 21% (29 cases); index 1% high and 3% (34 cases); dielectric constant κ 3% low and 37% (76 cases); Tauc gap 13% low and 23% (31 cases, and 1 with no value). Over amorphous materials of all sorts, they were 1% high and 2% for 50 bond lengths, and 1% high and 13% for 53 coordination numbers. No formation energy or thermal conductivity was compared.", "properties": {"density": {"bar": "met", "least_change_taken_as_resolved": "12%"}, "Young's modulus": {"bar": "missed, with an error in a change of 21% (23% among films), against a bar of 11% and 64% for predicting no change", "least_change_taken_as_resolved": "26%"}, "refractive index": {"bar": "missed, with an error in a change of 4.1% among films, against a bar of 3.5% and 19% for predicting no change", "least_change_taken_as_resolved": "7%"}, "dielectric constant κ": {"bar": "missed, with an error in a change of 37% (45% among films), against a bar of 15% and 90% for predicting no change", "least_change_taken_as_resolved": "57%"}, "Tauc gap": {"bar": "missed, with an error in a change of 23%, against a bar of 9% and 39% for predicting no change", "least_change_taken_as_resolved": "26%"}, "mean bond length": {"bar": "missed, with an error in a change of 2.7% among films, against a bar of 2% and 22% for predicting no change", "least_change_taken_as_resolved": "4%"}, "mean coordination number": {"bar": "missed, with an error in a change of 13% (15% among films), against a bar of 10% and 69% for predicting no change", "least_change_taken_as_resolved": "17%"}}}, "atoms_in_the_cell": {"O": 69, "Ta": 18, "Te": 5, "Ti": 7}, "density_g_per_cm3": 6.543, "youngs_modulus_gpa": 84.924, "mean_coordination": 5.233, "mean_bond_length_angstrom": 1.937, "formation_energy_ev_per_atom": -2.8, "static_dielectric_constant": 19.68, "refractive_index": 2.156, "tauc_gap_ev": 4.34, "bulk_modulus_gpa": 57.285, "shear_modulus_gpa": 33.89, "electronic_dielectric_constant": 4.437, "hse06_gap_between_levels_at_gamma_ev": 4.377, "failures": [], "structure_from_the_learned_potential": {"cubic_cell_side_angstrom": 11.08, "positions_angstrom": {"O": [[7.104, 0.216, 6.424], [3.604, 8.714, 4.101], [5.033, 5.985, 8.058], [10.698, 6.745, 1.628], [1.43, 7.765, 11.021], [6.322, 10.428, 1.818], [1.984, 4.049, 9.595], [1.847, 1.899, 0.404], [1.492, 0.419, 9.273], [0.909, 4.277, 6.64], [8.565, 1.89, 1.445], [8.121, 10.541, 11.033], [1.067, 7.438, 5.564], [3.998, 8.261, 6.693], [6.717, 0.628, 9.337], [8.16, 4.915, 1.701], [4.626, 4.023, 9.936], [9.37, 5.817, 5.799], [6.436, 8.079, 2.768], [7.23, 4.347, 6.258], [4.11, 8.623, 1.545], [3.75, 9.665, 10.26], [1.777, 7.39, 2.795], [8.159, 7.326, 1.115], [9.148, 4.449, 8.074], [8.527, 9.464, 3.187], [2.273, 5.225, 0.982], [8.758, 9.133, 5.775], [6.473, 7.159, 5.571], [7.646, 2.948, 9.702], [6.247, 4.94, 3.692], [4.74, 2.812, 2.484], [9.35, 0.59, 4.786], [10.224, 6.961, 10.055], [7.589, 7.261, 8.044], [7.034, 1.232, 3.546], [3.425, 3.947, 7.152], [5.779, 9.185, 8.18], [3.964, 0.516, 1.181], [1.985, 10.023, 5.751], [6.394, 8.721, 10.805], [9.876, 1.231, 9.908], [1.387, 3.52, 2.433], [1.052, 8.984, 8.46], [4.612, 0.2, 3.586], [3.455, 5.238, 3.669], [5.493, 2.496, 5.187], [0.686, 9.532, 3.248], [8.813, 3.513, 4.102], [6.211, 9.684, 4.658], [9.934, 9.203, 1.069], [0.523, 5.312, 4.07], [8.607, 9.909, 8.342], [4.341, 0.145, 6.332], [10.639, 4.242, 0.219], [0.621, 2.169, 4.993], [8.192, 6.667, 3.764], [10.662, 1.511, 2.652], [10.874, 6.545, 7.788], [10.7, 11.05, 7.4], [2.98, 2.92, 4.758], [2.528, 6.472, 8.709], [5.925, 2.641, 7.883], [8.231, 5.621, 10.17], [8.815, 1.815, 7.129], [3.946, 1.258, 9.606], [1.44, 10.173, 0.718], [5.552, 6.388, 0.985], [6.189, 1.826, 0.366]], "Ta": [[5.773, 0.611, 5.172], [9.046, 6.231, 8.602], [5.739, 7.449, 7.233], [9.0, 10.903, 6.461], [9.453, 5.74, 0.616], [0.985, 7.333, 9.237], [5.399, 2.354, 9.675], [0.551, 8.54, 1.543], [8.873, 1.807, 3.392], [1.397, 3.709, 0.244], [7.982, 9.185, 1.454], [4.998, 9.39, 3.112], [7.774, 3.175, 7.679], [4.694, 3.786, 3.984], [7.054, 9.916, 9.321], [2.716, 0.109, 10.852], [0.148, 5.816, 5.805], [8.227, 1.449, 10.771]], "Te": [[1.348, 1.804, 3.257], [10.897, 10.65, 9.251], [2.008, 2.735, 6.398], [4.598, 7.903, 10.979], [3.189, 9.921, 7.186]], "Ti": [[7.687, 8.349, 4.488], [1.771, 8.668, 4.398], [7.969, 5.055, 4.766], [3.507, 4.851, 8.677], [5.478, 1.054, 1.914], [6.863, 6.208, 2.175], [1.906, 5.537, 2.789]]}}, "structure_relaxed_by_dft": {"cubic_cell_side_angstrom": 11.062, "positions_angstrom": {"O": [[7.105, 0.182, 6.413], [3.58, 8.719, 4.072], [5.051, 5.945, 8.001], [10.674, 6.735, 1.59], [1.449, 7.758, 11.006], [6.311, 10.405, 1.814], [1.967, 4.097, 9.584], [1.877, 1.906, 0.404], [1.501, 0.422, 9.268], [0.911, 4.287, 6.594], [8.536, 1.851, 1.454], [8.105, 10.501, 10.995], [1.041, 7.434, 5.535], [4.01, 8.231, 6.625], [6.693, 0.619, 9.325], [8.116, 4.869, 1.645], [4.625, 4.045, 9.933], [9.299, 5.883, 5.879], [6.442, 8.055, 2.756], [7.211, 4.375, 6.306], [4.102, 8.593, 1.531], [3.772, 9.66, 10.251], [1.747, 7.388, 2.792], [8.136, 7.292, 1.092], [9.208, 4.395, 8.077], [8.507, 9.466, 3.178], [2.261, 5.24, 1.002], [8.776, 9.096, 5.758], [6.513, 7.084, 5.534], [7.624, 2.944, 9.693], [6.224, 4.947, 3.698], [4.729, 2.826, 2.506], [9.346, 0.596, 4.772], [10.225, 6.906, 10.007], [7.574, 7.288, 8.03], [7.015, 1.225, 3.549], [3.402, 3.909, 7.159], [5.739, 9.157, 8.151], [3.972, 0.51, 1.207], [1.991, 9.997, 5.775], [6.364, 8.697, 10.787], [9.861, 1.234, 9.89], [1.395, 3.504, 2.442], [1.027, 8.976, 8.459], [4.611, 0.195, 3.588], [3.418, 5.239, 3.713], [5.489, 2.498, 5.204], [0.668, 9.545, 3.243], [8.751, 3.528, 4.131], [6.201, 9.644, 4.662], [9.905, 9.18, 1.068], [0.439, 5.313, 4.039], [8.602, 9.91, 8.32], [4.33, 0.129, 6.333], [10.618, 4.22, 0.224], [0.601, 2.195, 4.984], [8.21, 6.647, 3.726], [10.649, 1.547, 2.641], [10.906, 6.529, 7.762], [10.703, 11.045, 7.399], [2.963, 2.889, 4.776], [2.585, 6.504, 8.696], [5.923, 2.62, 7.862], [8.216, 5.619, 10.091], [8.8, 1.787, 7.123], [3.945, 1.268, 9.603], [1.444, 10.157, 0.713], [5.525, 6.369, 0.981], [6.173, 1.821, 0.376]], "Ta": [[5.769, 0.605, 5.17], [9.055, 6.208, 8.514], [5.746, 7.417, 7.185], [9.005, 10.873, 6.45], [9.42, 5.727, 0.578], [1.004, 7.313, 9.227], [5.403, 2.367, 9.661], [0.55, 8.527, 1.543], [8.861, 1.826, 3.397], [1.396, 3.717, 0.256], [7.956, 9.157, 1.44], [4.999, 9.365, 3.091], [7.784, 3.166, 7.682], [4.674, 3.789, 4.021], [7.029, 9.88, 9.283], [2.727, 0.131, 10.85], [0.109, 5.823, 5.788], [8.206, 1.422, 10.753]], "Te": [[1.34, 1.8, 3.271], [10.895, 10.638, 9.241], [1.975, 2.726, 6.404], [4.576, 7.894, 10.942], [3.215, 9.873, 7.181]], "Ti": [[7.7, 8.338, 4.469], [1.755, 8.682, 4.391], [7.915, 5.097, 4.792], [3.514, 4.859, 8.661], [5.486, 1.076, 1.942], [6.842, 6.162, 2.145], [1.88, 5.53, 2.809]]}}, "run_times": ["melt and quench on the learned potential PET-MAD-S 1.6 (with VASP's single points, to correct its pressure), 6 runs (99 to 102 atoms): 7,339 to 13,269 s each on 4 vCPUs (AMD EPYC).", "r²SCAN+rVV10 relaxation in VASP, 6 runs (99 to 102 atoms): 537 to 2,819 s each on 16 vCPUs (AMD EPYC, Intel Xeon).", "r²SCAN response to a field in VASP, 4 runs (99 to 102 atoms): 2,335 to 2,915 s each on 16 vCPUs (AMD EPYC).", "r²SCAN+rVV10 force constants in VASP, 4 runs (99 to 102 atoms): 581 to 961 s each on 16 vCPUs (AMD EPYC, Intel Xeon).", "r²SCAN+rVV10 elastic constants in VASP, 6 runs (99 to 102 atoms): 992 to 2,675 s each on 16 vCPUs (AMD EPYC, Intel Xeon).", "HSE06 levels in VASP, 4 runs (99 to 102 atoms): 225 to 335 s each on 16 vCPUs (AMD EPYC, Intel Xeon).", "r²SCAN optical spectrum in VASP, 4 runs (99 to 102 atoms): 540 to 941 s each on 16 vCPUs (AMD EPYC, Intel Xeon)."]}